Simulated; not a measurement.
{"material": "InP/CdS₀.₈₁₂₅Se₀.₁₈₇₅ on InP(110)", "family": "junctions between semiconductors of different families", "design": {"substrate": "InP", "face": "110", "first": "InP", "second": "CdS0.8125Se0.1875"}, "junction": "InP/CdS₀.₈₁₂₅Se₀.₁₈₇₅ on InP(110)", "substrate": "InP", "face": "110", "method": "VASP. Each layer is strained to the substrate's lattice and relaxed in r²SCAN+rVV10. Its band edges are HSE06's, plus the shift that spin–orbit coupling gives the valence edge in r²SCAN. A superlattice of the two, relaxed in r²SCAN, lines them up. An alloy's conduction edge is the centre of its lowest unfolded valley. Its valence edge comes from the centre of its cell's three top levels, split again by the standard three-band formula, with its parents' calculated splitting under this strain and the cell's own strength of spin–orbit coupling.", "check_against_measurements": {"summary": "Against 14 measured junctions between families, the barrier for holes missed by 0.38 eV on average and by up to 0.75. Ten have germanium or its tin alloy as one side, six of them from one laboratory, and all ten steps came out too large in size. Only two join a III–V to a II–VI, and both came out about 0.2 eV too small. The other two, with silicon and copper chloride, came out 0.6 eV too small, and silicon-rich layers were left out of these rules after that was seen. Ten were measured on (001), where the offset depends on the interface's make-up, and all were calculated on (110). Barriers for electrons missed by 0.34 on average, their changes were no better than predicting none, and the gaps weren't scored.", "properties": {"barrier for holes": {"bar": "missed, with values 0.38 eV off on average against a bar of 0.34, though its error in a change is 0.17 where predicting no change has 0.49", "least_change_taken_as_resolved": "0.65 eV"}}, "failed": {"barrier for electrons": "an error in a change of 0.34 eV, against a bar of 0.17 and 0.33 for predicting no change"}}, "limits": "The atoms are at rest and the interfaces abrupt. Each layer is taken as coherent and uniform, whether or not it could be grown so. This method's gaps are mostly too small, by up to about 0.3 eV in cubic III–V compounds, 0.5 in cubic II–VI ones and 0.9 in ZnO, so it can close a narrow gap that is really open. Real interfaces between families mix and dope each other, which is left out. Against the centre of the top levels in cells of 256 atoms, in r²SCAN without spin–orbit coupling, an alloy's valence edge was mostly within 0.04 eV, but up to 0.12 too low in alloys of very unlike anions, whose highest, partly localised level lay up to 0.18 above it. The small cell also mixes the valleys, so the conduction edge can lie 0.3 eV above the cell's lowest level, and is then uncertain by about 0.1.", "definition": "A barrier is the step in energy that a carrier meets in passing from the first layer into the second, as the mean of the superlattice's two interfaces. For electrons it is the second layer's conduction edge less the first's, and for holes the first layer's valence edge less the second's.", "barriers_eV": {"HSE06": {"electrons": -0.208, "holes": 0.753}, "HSE06 with spin–orbit coupling": {"electrons": -0.208, "holes": 0.737}}, "alignment_as_calculated": "of type II, with electrons in the second layer and holes in the first, whose edges lie 1.18 eV apart, though its smaller barrier is near enough to zero for the method's error to change the type", "first_layer": {"material": "InP", "cell": "four atoms", "unstrained_a_by_Vegards_law_A": 5.885, "mean_strain_in_plane_percent": 0.0, "strain_along_growth_axis_percent": -0.0, "mean_tensile_stress_in_plane_GPa": -0.0, "mean_bond_lengths_A": {"In–P": 2.548}, "band_gap_eV": {"HSE06": 1.411, "HSE06 with spin–orbit coupling": 1.384}, "HSE06_valleys_above_conduction_edge_eV": {"Γ": [0.0], "L": [0.81, 0.81, 0.81, 0.81], "X": [0.97, 0.97, 0.97], "Δ": [1.04, 1.04, 1.04]}, "r2SCAN_splitting_of_top_two_valence_bands_eV": 0.0, "structure_before_relaxing": {"cell_A": [[4.161, 0.0, 0.0], [0.0, 5.885, 0.0], [0.0, 0.0, 4.161]], "symbols": ["In", "P", "In", "P"], "positions_A": [[0.0, 0.0, 1.04], [0.0, 1.471, 3.121], [2.081, 2.942, 3.121], [2.081, 4.414, 1.04]]}, "structure_after_relaxing": {"cell_A": [[4.161, 0.0, 0.0], [0.0, 5.885, 0.0], [0.0, 0.0, 4.161]], "symbols": ["In", "P", "In", "P"], "positions_A": [[0.0, 0.0, 1.04], [0.0, 1.471, 3.121], [2.081, 2.942, 3.121], [2.081, 4.414, 1.04]]}}, "second_layer": {"material": "CdS0.8125Se0.1875", "cell": "one special quasirandom structure of 32 atoms", "unstrained_a_by_Vegards_law_A": 5.91, "mean_strain_in_plane_percent": -0.42, "strain_along_growth_axis_percent": 0.42, "mean_tensile_stress_in_plane_GPa": -0.3, "mean_bond_lengths_A": {"Cd–S": 2.539, "Cd–Se": 2.629}, "band_gap_eV": {"HSE06": 1.957, "HSE06 with spin–orbit coupling": 1.914}, "HSE06_valleys_above_conduction_edge_eV": {"Γ": [0.0], "L": [1.96, 1.96, 1.9, 1.9], "X": [2.35, 2.35, 2.32], "Δ": [2.44, 2.44, 2.42]}, "splitting_of_top_two_valence_bands_from_its_parents_under_this_strain_eV": 0.021, "small_cells_own_highest_level_above_the_valence_edge_eV": 0.027, "structure_before_relaxing": {"cell_A": [[8.323, 0.0, 0.0], [0.0, 11.77, 0.0], [0.0, 0.0, 8.379]], "symbols": ["Cd", "S", "Cd", "S", "Cd", "S", "Cd", "S", "Cd", "S", "Cd", "S", "Cd", "S", "Cd", "Se", "Cd", "S", "Cd", "S", "Cd", "S", "Cd", "Se", "Cd", "S", "Cd", "S", "Cd", "S", "Cd", "Se"], "positions_A": [[0.0, 0.0, 1.047], [0.0, 1.471, 3.142], [2.081, 2.942, 3.142], [2.081, 4.414, 1.047], [0.0, 0.0, 5.237], [0.0, 1.471, 7.332], [2.081, 2.942, 7.332], [2.081, 4.414, 5.237], [0.0, 5.885, 1.047], [0.0, 7.356, 3.142], [2.081, 8.828, 3.142], [2.081, 10.299, 1.047], [0.0, 5.885, 5.237], [0.0, 7.356, 7.332], [2.081, 8.828, 7.332], [2.081, 10.299, 5.237], [4.161, 0.0, 1.047], [4.161, 1.471, 3.142], [6.242, 2.942, 3.142], [6.242, 4.414, 1.047], [4.161, 0.0, 5.237], [4.161, 1.471, 7.332], [6.242, 2.942, 7.332], [6.242, 4.414, 5.237], [4.161, 5.885, 1.047], [4.161, 7.356, 3.142], [6.242, 8.828, 3.142], [6.242, 10.299, 1.047], [4.161, 5.885, 5.237], [4.161, 7.356, 7.332], [6.242, 8.828, 7.332], [6.242, 10.299, 5.237]]}, "structure_after_relaxing": {"cell_A": [[8.323, 0.0, 0.0], [0.0, 11.77, 0.0], [0.0, 0.0, 8.393]], "symbols": ["Cd", "S", "Cd", "S", "Cd", "S", "Cd", "S", "Cd", "S", "Cd", "S", "Cd", "S", "Cd", "Se", "Cd", "S", "Cd", "S", "Cd", "S", "Cd", "Se", "Cd", "S", "Cd", "S", "Cd", "S", "Cd", "Se"], "positions_A": [[0.005, -0.011, 1.049], [0.015, 1.485, 3.111], [2.081, 2.967, 3.141], [2.081, 4.406, 1.049], [-0.001, 0.116, 5.246], [0.015, 1.485, 7.381], [2.081, 2.968, 7.35], [2.081, 4.405, 5.246], [0.003, 5.857, 1.049], [0.008, 7.331, 3.118], [2.081, 8.793, 3.08], [2.081, 10.301, 1.049], [0.058, 5.94, 5.246], [0.008, 7.331, 7.374], [2.081, 8.793, 7.411], [2.081, 10.287, 5.246], [4.157, -0.011, 1.049], [4.146, 1.485, 3.111], [6.242, 2.911, 3.084], [6.242, 4.414, 1.049], [4.162, 0.116, 5.246], [4.146, 1.485, 7.381], [6.242, 2.911, 7.408], [6.242, 4.409, 5.246], [4.158, 5.857, 1.049], [4.154, 7.331, 3.118], [6.242, 8.78, 3.086], [6.242, 10.298, 1.049], [4.103, 5.94, 5.246], [4.154, 7.331, 7.374], [6.242, 8.78, 7.406], [6.242, 10.286, 5.246]]}}, "superlattice_before_relaxing": {"cell_A": [[8.323, 0.0, 0.0], [0.0, 11.77, 0.0], [0.0, 0.0, 33.432]], "symbols": ["In", "P", "In", "P", "In", "P", "In", "P", "In", "P", "In", "P", "In", "P", "In", "P", "In", "P", "In", "P", "In", "P", "In", "P", "In", "P", "In", "P", "In", "P", "In", "P", "In", "P", "In", "P", "In", "P", "In", "P", "In", "P", "In", "P", "In", "P", "In", "P", "In", "P", "In", "P", "In", "P", "In", "P", "In", "P", "In", "P", "In", "P", "In", "P", "Cd", "S", "Cd", "S", "Cd", "S", "Cd", "S", "Cd", "S", "Cd", "S", "Cd", "S", "Cd", "Se", "Cd", "S", "Cd", "S", "Cd", "S", "Cd", "Se", "Cd", "S", "Cd", "S", "Cd", "S", "Cd", "Se", "Cd", "S", "Cd", "S", "Cd", "S", "Cd", "S", "Cd", "S", "Cd", "S", "Cd", "S", "Cd", "Se", "Cd", "S", "Cd", "S", "Cd", "S", "Cd", "Se", "Cd", "S", "Cd", "S", "Cd", "S", "Cd", "Se"], "positions_A": [[0.0, 0.0, 1.04], [0.0, 1.471, 3.121], [2.081, 2.942, 3.121], [2.081, 4.414, 1.04], [0.0, 0.0, 5.202], [0.0, 1.471, 7.282], [2.081, 2.942, 7.282], [2.081, 4.414, 5.202], [0.0, 0.0, 9.363], [0.0, 1.471, 11.444], [2.081, 2.942, 11.444], [2.081, 4.414, 9.363], [0.0, 0.0, 13.524], [0.0, 1.471, 15.605], [2.081, 2.942, 15.605], [2.081, 4.414, 13.524], [0.0, 5.885, 1.04], [0.0, 7.356, 3.121], [2.081, 8.828, 3.121], [2.081, 10.299, 1.04], [0.0, 5.885, 5.202], [0.0, 7.356, 7.282], [2.081, 8.828, 7.282], [2.081, 10.299, 5.202], [0.0, 5.885, 9.363], [0.0, 7.356, 11.444], [2.081, 8.828, 11.444], [2.081, 10.299, 9.363], [0.0, 5.885, 13.524], [0.0, 7.356, 15.605], [2.081, 8.828, 15.605], [2.081, 10.299, 13.524], [4.161, 0.0, 1.04], [4.161, 1.471, 3.121], [6.242, 2.942, 3.121], [6.242, 4.414, 1.04], [4.161, 0.0, 5.202], [4.161, 1.471, 7.282], [6.242, 2.942, 7.282], [6.242, 4.414, 5.202], [4.161, 0.0, 9.363], [4.161, 1.471, 11.444], [6.242, 2.942, 11.444], [6.242, 4.414, 9.363], [4.161, 0.0, 13.524], [4.161, 1.471, 15.605], [6.242, 2.942, 15.605], [6.242, 4.414, 13.524], [4.161, 5.885, 1.04], [4.161, 7.356, 3.121], [6.242, 8.828, 3.121], [6.242, 10.299, 1.04], [4.161, 5.885, 5.202], [4.161, 7.356, 7.282], [6.242, 8.828, 7.282], [6.242, 10.299, 5.202], [4.161, 5.885, 9.363], [4.161, 7.356, 11.444], [6.242, 8.828, 11.444], [6.242, 10.299, 9.363], [4.161, 5.885, 13.524], [4.161, 7.356, 15.605], [6.242, 8.828, 15.605], [6.242, 10.299, 13.524], [0.005, 11.759, 17.694], [0.015, 1.485, 19.756], [2.081, 2.967, 19.786], [2.081, 4.406, 17.694], [8.322, 0.116, 21.891], [0.015, 1.485, 24.026], [2.081, 2.968, 23.996], [2.081, 4.405, 21.891], [0.003, 5.857, 17.694], [0.008, 7.331, 19.763], [2.081, 8.793, 19.725], [2.081, 10.301, 17.694], [0.058, 5.94, 21.891], [0.008, 7.331, 24.019], [2.081, 8.793, 24.057], [2.081, 10.287, 21.891], [4.157, 11.759, 17.694], [4.146, 1.485, 19.756], [6.242, 2.911, 19.729], [6.242, 4.414, 17.694], [4.162, 0.116, 21.891], [4.146, 1.485, 24.026], [6.242, 2.911, 24.053], [6.242, 4.409, 21.891], [4.158, 5.857, 17.694], [4.154, 7.331, 19.763], [6.242, 8.78, 19.731], [6.242, 10.298, 17.694], [4.103, 5.94, 21.891], [4.154, 7.331, 24.019], [6.242, 8.78, 24.051], [6.242, 10.286, 21.891], [0.005, 11.759, 26.088], [0.015, 1.485, 28.149], [2.081, 2.967, 28.179], [2.081, 4.406, 26.088], [8.322, 0.116, 30.284], [0.015, 1.485, 32.419], [2.081, 2.968, 32.389], [2.081, 4.405, 30.284], [0.003, 5.857, 26.088], [0.008, 7.331, 28.156], [2.081, 8.793, 28.118], [2.081, 10.301, 26.088], [0.058, 5.94, 30.284], [0.008, 7.331, 32.412], [2.081, 8.793, 32.45], [2.081, 10.287, 30.284], [4.157, 11.759, 26.088], [4.146, 1.485, 28.149], [6.242, 2.911, 28.122], [6.242, 4.414, 26.088], [4.162, 0.116, 30.284], [4.146, 1.485, 32.419], [6.242, 2.911, 32.446], [6.242, 4.409, 30.284], [4.158, 5.857, 26.088], [4.154, 7.331, 28.156], [6.242, 8.78, 28.124], [6.242, 10.298, 26.087], [4.103, 5.94, 30.284], [4.154, 7.331, 32.412], [6.242, 8.78, 32.444], [6.242, 10.286, 30.284]]}, "superlattice_after_relaxing": {"cell_A": [[8.323, 0.0, 0.0], [0.0, 11.77, 0.0], [0.0, 0.0, 33.432]], "symbols": ["In", "P", "In", "P", "In", "P", "In", "P", "In", "P", "In", "P", "In", "P", "In", "P", "In", "P", "In", "P", "In", "P", "In", "P", "In", "P", "In", "P", "In", "P", "In", "P", "In", "P", "In", "P", "In", "P", "In", "P", "In", "P", "In", "P", "In", "P", "In", "P", "In", "P", "In", "P", "In", "P", "In", "P", "In", "P", "In", "P", "In", "P", "In", "P", "Cd", "S", "Cd", "S", "Cd", "S", "Cd", "S", "Cd", "S", "Cd", "S", "Cd", "S", "Cd", "Se", "Cd", "S", "Cd", "S", "Cd", "S", "Cd", "Se", "Cd", "S", "Cd", "S", "Cd", "S", "Cd", "Se", "Cd", "S", "Cd", "S", "Cd", "S", "Cd", "S", "Cd", "S", "Cd", "S", "Cd", "S", "Cd", "Se", "Cd", "S", "Cd", "S", "Cd", "S", "Cd", "Se", "Cd", "S", "Cd", "S", "Cd", "S", "Cd", "Se"], "positions_A": [[0.002, 0.011, 1.112], [-0.002, 1.566, 3.125], [2.081, 3.034, 3.132], [2.081, 4.468, 1.041], [0.0, 0.091, 5.208], [0.0, 1.562, 7.288], [2.081, 3.032, 7.295], [2.081, 4.503, 5.215], [0.0, 0.087, 9.366], [0.0, 1.559, 11.443], [2.081, 3.031, 11.456], [2.081, 4.502, 9.375], [0.0, 0.096, 13.528], [-0.001, 1.518, 15.626], [2.081, 2.942, 15.541], [2.081, 4.507, 13.539], [0.003, 5.891, 1.127], [-0.001, 7.458, 3.127], [2.081, 8.928, 3.15], [2.081, 10.356, 1.058], [0.0, 5.976, 5.206], [0.0, 7.445, 7.288], [2.081, 8.914, 7.301], [2.081, 10.391, 5.23], [0.0, 5.971, 9.366], [0.0, 7.443, 11.443], [2.081, 8.914, 11.451], [2.081, 10.388, 9.376], [0.0, 5.981, 13.528], [-0.001, 7.409, 15.622], [2.081, 8.833, 15.524], [2.081, 10.395, 13.526], [4.159, 0.011, 1.112], [4.163, 1.566, 3.125], [6.242, 3.039, 3.151], [6.242, 4.473, 1.065], [4.161, 0.091, 5.208], [4.161, 1.562, 7.288], [6.242, 3.03, 7.301], [6.242, 4.506, 5.229], [4.161, 0.087, 9.366], [4.161, 1.559, 11.443], [6.242, 3.029, 11.451], [6.242, 4.503, 9.376], [4.161, 0.096, 13.528], [4.163, 1.518, 15.626], [6.242, 2.944, 15.522], [6.242, 4.51, 13.527], [4.159, 5.891, 1.127], [4.162, 7.458, 3.127], [6.242, 8.933, 3.14], [6.242, 10.355, 1.041], [4.161, 5.976, 5.206], [4.161, 7.445, 7.288], [6.242, 8.914, 7.299], [6.242, 10.39, 5.226], [4.161, 5.971, 9.366], [4.161, 7.443, 11.443], [6.242, 8.914, 11.453], [6.242, 10.388, 9.376], [4.161, 5.981, 13.528], [4.162, 7.409, 15.622], [6.242, 8.838, 15.533], [6.242, 10.396, 13.53], [0.002, 11.75, 17.629], [0.016, 1.395, 19.758], [2.081, 2.878, 19.774], [2.081, 4.337, 17.673], [8.321, 0.029, 21.889], [0.014, 1.4, 24.022], [2.081, 2.886, 23.981], [2.081, 4.319, 21.874], [0.003, 5.857, 17.61], [0.01, 7.231, 19.761], [2.081, 8.696, 19.691], [2.081, 10.226, 17.652], [0.056, 5.856, 21.891], [0.008, 7.25, 24.015], [2.081, 8.718, 24.031], [2.081, 10.198, 21.855], [4.16, 11.75, 17.629], [4.146, 1.395, 19.758], [6.242, 2.819, 19.692], [6.242, 4.342, 17.644], [4.163, 0.029, 21.889], [4.147, 1.4, 24.022], [6.242, 2.833, 24.029], [6.242, 4.319, 21.857], [4.159, 5.857, 17.61], [4.152, 7.231, 19.761], [6.242, 8.674, 19.707], [6.242, 10.223, 17.672], [4.106, 5.856, 21.891], [4.154, 7.25, 24.015], [6.242, 8.702, 24.028], [6.242, 10.196, 21.859], [0.004, 11.676, 26.087], [0.014, 1.394, 28.156], [2.081, 2.88, 28.167], [2.081, 4.322, 26.076], [8.322, 0.014, 30.285], [0.014, 1.42, 32.419], [2.081, 2.968, 32.448], [2.081, 4.31, 30.269], [0.003, 5.775, 26.086], [0.008, 7.242, 28.163], [2.081, 8.709, 28.108], [2.081, 10.215, 26.073], [0.055, 5.841, 30.285], [0.008, 7.266, 32.415], [2.081, 8.79, 32.524], [2.081, 10.187, 30.279], [4.157, 11.676, 26.087], [4.147, 1.394, 28.156], [6.242, 2.825, 28.112], [6.242, 4.328, 26.074], [4.162, 0.014, 30.285], [4.148, 1.42, 32.419], [6.242, 2.911, 32.526], [6.242, 4.307, 30.281], [4.159, 5.775, 26.086], [4.154, 7.242, 28.163], [6.242, 8.694, 28.112], [6.242, 10.213, 26.073], [4.106, 5.841, 30.285], [4.153, 7.266, 32.415], [6.242, 8.774, 32.51], [6.242, 10.186, 30.274]]}, "run_times": ["r²SCAN+rVV10 relaxation of a strained layer in VASP, 2 runs (4 to 32 atoms): 53 to 1,512 s each on 16 vCPUs (AMD EPYC, Intel Xeon).", "r²SCAN and HSE06 levels of a strained layer in VASP, 2 runs (4 to 32 atoms): 90 to 2,145 s each on 16 vCPUs (AMD EPYC, Intel Xeon).", "r²SCAN levels of a strained layer, without and with spin–orbit coupling, in VASP, 2 runs (4 to 32 atoms): 52 to 844 s each on 16 vCPUs (AMD EPYC, Intel Xeon).", "r²SCAN relaxation of the superlattice in VASP (128 atoms): 2,670 s on 60 vCPUs (Intel Xeon)."]}